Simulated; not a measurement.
{"step": "AlH(CH3)2Cl* → AlH(CH3)2* + Cl*", "face": "Ni₂Al₃(10-11)", "about": "Part of a network of reactions for the thermal atomic layer deposition of Ni2Al3 on itself. The slab was cut from the crystal at rev-vdW-DF2's lattice (a = 4.023, c = 4.895 Å), and is 8.5 Å thick, with its lowest 56% of atoms held and Al outermost. In rev-vdW-DF2 it had the lowest surface energy of 27 endings of 9 low-index faces that aren't polar, each in its smallest cell, at chemical potentials midway between those of the film's equilibria with its two neighbouring solids. In rev-vdW-DF2's tests of this slab with Cl, CO and an adatom, a finer k-mesh than the energies' moved an energy of adsorption by up to 0.01 eV (0.9%), a wider cell (where the site was the same) by 0.01 eV (0.9%), and more held layers by 0.04 eV (2.9%), where the percentages are of those energies' mean size.", "method": "Plane-wave PAW DFT in our DFT code. rev-vdW-DF2 made the structures and vibrations, from starts that learned potentials proposed, and r²SCAN+rVV10, optB88-vdW and RPBE are single points on those structures. optB88-vdW is close kin to rev-vdW-DF2, so their agreement shows little, and RPBE has no dispersion, so it binds large fragments too weakly. A star marks what is adsorbed. Each fragment is alone in its cell on a clean face, where a film that grows is crowded and rough. Energies are electronic, with no zero-point energy unless they say so. The slab is Al60Ni30, with its lowest 50 atoms held, in a cell of 1.21 nm² by 27.5 Å, with a dipole correction. Its k-mesh is 2×2 shifted for structures and 3×3 for energies, which are extrapolated from a Gaussian smearing of 0.2 eV. Each energy had a search for lower electronic states. rev-vdW-DF2's also tested for a magnet, and the other methods have spin only where it found one. Wavenumbers are with the slab held still, so by the reduced mass the stretch of a bond to one of its atoms is too low, by up to about half where that atom is much the lighter. Reactants and products are each at their lowest found, and apart, from runs that aren't among those timed here. For a metal complex that any cycle doses, a whole silane, H2, O2, O3 and N2O, that is only among the forms in which it lands from the gas. Atoms count as bonded within 1.22 times the sum of their covalent radii plus 0.1 Å, and hollows of different stacking aren't told apart.", "search": "The learned potential PET-MAD began 18 scans and 40 guesses with the bonds half made, and refined the lowest, which it also tried at 24 other places. Another learned potential climbed from 32 copies of the lowest tops. DFT tried 2 of the lowest paths, and a lower one may exist. Moves between sites and conformers are taken to be faster than the step. One calculator jumped between all these structures, which is the likely cause of any warning on its trajectory's energy.", "known_errors": ["Against 15 barriers of small molecules on Ru, Rh, Ir and NiAl, derived from measurements (three are those of functionals that match molecular beams, one of them RPBE), the mean absolute error was 0.41 eV (46% of the mean size) in rev-vdW-DF2, 0.50 (55%) in r²SCAN+rVV10, 0.35 (39%) in optB88-vdW and 0.16 (18%) in RPBE. On average rev-vdW-DF2 put the 7 from the gas 0.56 eV (77%) too low, the 5 splittings on the surface 0.29 eV (31%) too low and the 3 recombinations 0.28 eV (22%) too high. In rev-vdW-DF2, 29 differences between them of over 0.2 eV (0.87 on average) were 58% off, and 86% had the right sign. So rev-vdW-DF2 missed our pass mark (0.2 eV and 25%, with differences under 50% off and 85% right in sign). RPBE met it. Trends between faces are barely tested. No measured case had a halogen, a precursor or a large ligand, or was on Mo or a silicide.", "In all 26 whole reactions that were checked against tabulated enthalpies (of metal halides, carbonyls and RuO₄), all four methods put the way from the gaseous precursor to the film too far uphill, by a mean 1.6 to 1.9 eV a molecule (47% to 57% of the mean size). Their spread doesn't show this error, and how it's shared among the steps is unknown.", "A random 162 steps were searched again on PET-MAD alone, about three times as hard and from another seed. In rev-vdW-DF2 its top was over 0.1 eV lower (about 14% of a typical barrier) in 24, and that much higher in 11. Only 10 of the lower ones were converged saddles that lead to the products, and those were at most 0.5 eV lower.", "As a test of the program alone, VASP made r²SCAN+rVV10 single points on the same structures for 1099 steps of smaller fragments without spin. Its barriers differed from our DFT code's by a mean 0.004 eV (0.6% of their mean size), and by at most 0.03."], "outcome": "The top is a saddle that was converged on DFT's forces, with a negative curvature along its mode. DFT relaxations from its two sides gave the structures before and after it. Those could stop at 0.05 eV/Å, so either may be a shelf and no true minimum.", "top_above_the_reactants_eV": {"rev-vdW-DF2": 0.09, "r²SCAN+rVV10": 0.07, "optB88-vdW": 0.16, "RPBE": 0.18, "range": "0.11 eV, 88% of their mean size (0.09 eV without RPBE)"}, "reaction_energy_eV": {"rev-vdW-DF2": -0.17, "r²SCAN+rVV10": -0.11, "optB88-vdW": -0.15, "RPBE": -0.24, "range": "0.13 eV, 78% of their mean size (0.06 eV without RPBE)", "signs": "agree"}, "rates": {"about": "By transition-state theory, at kT/h over the highest in free energy of the top and the two sides, with no tunnelling, diffusion or count of equivalent paths. Where two fragments meet, a constant is per site, and is to be multiplied by both coverages. The adsorbate's atoms vibrate harmonically on a rigid slab, with imaginary modes and those under 50 cm⁻¹ raised to that, which understates the entropy of what is loosely bound.", "°C": [200, 300, 400], "forward": {"rev-vdW-DF2_zero_point_change_to_the_top_eV": -0.01, "rev-vdW-DF2_prefactor_over_the_top_at_300_°C_per_s": "1.6e+12", "log10_rate_constant_per_s": {"rev-vdW-DF2": [11.3, 11.5, 11.6], "r²SCAN+rVV10": [11.6, 11.7, 11.7], "optB88-vdW": [10.6, 10.9, 11.1], "RPBE": [10.4, 10.7, 11.0], "range": [1.2, 1.0, 0.7], "range_without_RPBE": [1.0, 0.8, 0.6]}}, "backward": {"rev-vdW-DF2_zero_point_change_to_the_top_eV": 0.01, "rev-vdW-DF2_prefactor_over_the_top_at_300_°C_per_s": "1.3e+12", "log10_rate_constant_per_s": {"rev-vdW-DF2": [9.2, 9.7, 10.1], "r²SCAN+rVV10": [10.0, 10.4, 10.6], "optB88-vdW": [8.7, 9.3, 9.7], "RPBE": [7.5, 8.3, 8.9], "range": [2.5, 2.1, 1.7], "range_without_RPBE": [1.3, 1.1, 0.9]}}}, "in_rev-vdW-DF2": {"apart": {"AlH(CH3)2Cl*": "Cl to 1 Al; H to 1 Al", "AlH(CH3)2*": "Al to 2 Al; H to 1 Al", "Cl*": "Cl to 2 Al"}, "along_the_path": {"before": {"eV_against_the_top_on_the_structures_mesh": -0.06, "parting_Al1–Cl10_Å": 2.75, "bonded": "Al to 4 Al; Cl to 1 Al; H to 1 Al"}, "top": {"eV_against_the_top_on_the_structures_mesh": 0.0, "parting_Al1–Cl10_Å": 3.28, "bonded": "Al to 3 Al; Cl to 1 Al; H to 1 Al"}, "after": {"eV_against_the_top_on_the_structures_mesh": -0.02, "parting_Al1–Cl10_Å": 3.52, "bonded": "Al to 2 Al; Cl to 2 Al; H to 1 Al"}}, "at_the_top": {"bonds_to_the_slab_Å": {"Al1–Al(s)": [2.74, 2.92, 3.14], "Cl10–Al(s)": [2.29], "H11–Al(s)": [1.71]}, "own_bonds_Å": {"Al1–C2": 1.98, "Al1–C6": 1.99, "Al1–H11": 1.8}, "bader_charge_e": -1.35, "bader_charges_e": {"Al1": 1.82, "C2": -0.71, "C6": -0.7, "Cl10": -0.85}, "work_function_eV": {"clean": 3.87, "with_it": 4.12}, "largest_move_of_a_slab_atom_Å": 0.36, "wavenumbers_cm-1": "35i 62 72 83 87 98 108 124 134 161 205 242 535 570 581 637 662 670 693 1108 1160 1171 1385 1392 1395 1399 1428 2914 2917 2984 2991 3009 3017", "structure_Å": "Al1 0.00 0.00 2.30; C2 -1.24 1.22 3.25; H3 -2.28 1.22 2.86; H4 -0.88 2.26 3.25; H5 -1.29 0.88 4.30; C6 1.48 -0.89 3.28; H7 2.46 -0.42 3.11; H8 1.56 -1.96 3.04; H9 1.26 -0.80 4.36; Cl10 2.03 2.58 2.22; H11 -1.05 -1.38 1.84; Al(s) 1.60 -0.55 -0.08; Al(s) -1.57 1.35 -0.06; Al(s) -1.01 -1.33 0.13; Al(s) 1.08 2.12 0.18"}}, "run_times": ["a search for a fragment's poses with the learned potential PET-MAD (101 atoms): 933 s on 16 vCPUs (Intel Xeon).", "a search for a step's saddles with the learned potential PET-MAD (101 atoms): 1,302 s on 16 vCPUs (Intel Xeon).", "rev-vdW-DF2 search for a saddle and its ends in our DFT code, with the learned potential PET-MAD choosing the steps (101 atoms): 528 s on 16 vCPUs (AMD EPYC).", "rev-vdW-DF2 relaxation of a slab in our DFT code (90 atoms): 31 s on 16 vCPUs (AMD EPYC).", "rev-vdW-DF2 single point on a slab in our DFT code, with a search for lower electronic states, 3 runs (90 to 101 atoms): 22 to 836 s each on 16 vCPUs (AMD EPYC, Intel Xeon).", "r²SCAN+rVV10 single point on a slab in our DFT code, with a search for lower electronic states, 2 runs (90 to 101 atoms): 209 to 220 s each on 16 vCPUs (Intel Xeon).", "optB88-vdW single point on a slab in our DFT code, with a search for lower electronic states, 2 runs (90 to 101 atoms): 66 to 123 s each on 16 vCPUs (Intel Xeon).", "RPBE single point on a slab in our DFT code, with a search for lower electronic states, 2 runs (90 to 101 atoms): 48 to 205 s each on 16 vCPUs (AMD EPYC, Intel Xeon).", "searches for saddles and their ends with a learned potential, and not DFT (101 atoms): 24 s on one shared H100.", "rev-vdW-DF2 force constants of an adsorbate by finite differences in our DFT code, 2 runs (101 atoms): 568 to 790 s each on 16 vCPUs (AMD EPYC, Intel Xeon)."]}